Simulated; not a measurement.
{"formula": "V4AlSnC2", "space_group": "P-6m2", "property": "Bader charges", "method": {"name": "r²SCAN, with Bader's analysis of the density", "program": "our DFT code", "known_error": "In our tests on over 100 crystals, our DFT code's and VASP's mean charges of an element differed by 0.01 e in the median, and by about 0.3 e at most, in perchlorates, where our DFT code's match a calculation with all the electrons."}, "notes": ["Sites are numbered by element in the order of the structure's list, and are given only where an element's atoms differ by 0.05 e or more.", "A Bader charge is not an oxidation state: in a salt it's usually smaller, and in an alloy it also counts how the atoms share the space.", "Our own script averages the atoms' charges, and gives any maximum of the density on a bond between two like atoms of a non-metal or metalloid to those atoms.", "Electrons between the atoms, as in an electride, count as an atom's unless the density has a maximum there.", "The values leave out spin–orbit coupling.", "The remaining notes are on the crystal's structure and ground state.", "r²SCAN puts grey tin, the reference for Sn, about 0.1 eV per atom too far below white tin, the metal (against the real difference in Mehl et al., arXiv:2010.07168). So a metal's formation energy can be about 0.1 eV too high for each Sn atom, as our fit to measured intermetallics also finds, with a wide scatter. That changes its energy above the hull only where elemental Sn is a competing phase."], "values": {"mean_charges_e": {"V": 1.13, "Al": -0.3, "Sn": -0.61, "C": -1.81}, "charges_of_unlike_sites_e": {"V1": 1.21, "V2": 1.06}, "mean_basin_volumes_Å3": {"V": 9.9, "Al": 17.6, "Sn": 21.4, "C": 10.9}}, "structure": {"cell": {"a": 2.987, "c": 13.026}, "sites": [["V", "2g", 0, 0, 0.3275], ["V", "2h", "1/3", "2/3", 0.1631], ["Al", "1a", 0, 0, 0], ["Sn", "1d", "1/3", "2/3", 0.5], ["C", "2i", "2/3", "1/3", 0.2454]], "relaxed_in": "r²SCAN", "starting_structure": "a calculated one, made by putting other elements into a structure from the Materials Project or the Crystallography Open Database and relaxing it with the learned potential PET-OMat"}, "ground_state": {"method": "r²SCAN", "program": "our DFT code", "energy_above_hull_meV_per_atom": 53, "magnetic_order": "none"}, "run_times": {"this_property": ["Our DFT code, r²SCAN single point with Bader charges (8 atoms, 1,200 k-points): 25 s on 4 vCPUs (AMD EPYC)."]}}